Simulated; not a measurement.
{"formula": "C13H15ClO", "space_group": "P-1", "property": "Bader charges", "method": {"name": "r²SCAN+rVV10, with Bader's analysis of the density", "program": "our DFT code", "known_error": "In our tests on over 100 crystals, our DFT code's and VASP's mean charges of an element differed by 0.01 e in the median, and by about 0.3 e at most, in perchlorates, where our DFT code's match a calculation with all the electrons."}, "notes": ["Sites are numbered by element in the order of the structure's list, and are given only where an element's atoms differ by 0.05 e or more.", "A Bader charge is not an oxidation state: in a salt it's usually smaller, and in an alloy it also counts how the atoms share the space.", "Our own script averages the atoms' charges, and gives any maximum of the density on a bond between two like atoms of a non-metal or metalloid to those atoms.", "The remaining notes are on the crystal's structure and ground state.", "In a crystal of molecules, the gap in r²SCAN+rVV10 was typically 35 to 45% narrower than by G₀W₀ in our tests."], "values": {"mean_charges_e": {"C": 0.07, "H": 0.04, "O": -1.21, "Cl": -0.25}, "charges_of_unlike_sites_e": {"C1": 0.03, "C2": 0.01, "C3": 0.99, "C4": 0.06, "C5": -0.01, "C6": -0.02, "C7": 0.02, "C8": -0.04, "C9": -0.03, "C10": -0.05, "C11": -0.05, "C12": -0.03, "C13": 0.01, "H1": -0.01, "H2": 0.03, "H3": 0.07, "H4": 0.08, "H5": 0.01, "H6": 0.07, "H7": 0.07, "H8": 0.02, "H9": 0.01, "H10": 0.01, "H11": 0.02, "H12": 0.04, "H13": 0.03, "H14": 0.06, "H15": 0.09}, "mean_basin_volumes_Å3": {"C": 9.9, "H": 6.5, "O": 17.7, "Cl": 29.4}}, "structure": {"cell": {"a": 5.587, "b": 9.817, "c": 10.86, "alpha": 100.47, "beta": 102.36, "gamma": 103.53}, "sites": [["C", "2i", 0.0215, 0.103, 0.344], ["C", "2i", 0.0312, 0.0546, 0.2169], ["C", "2i", 0.0949, 0.6319, 0.8726], ["C", "2i", 0.0983, 0.5106, 0.7637], ["C", "2i", 0.1738, 0.5777, 0.3111], ["C", "2i", 0.1835, 0.0417, 0.8724], ["C", "2i", 0.1996, 0.9423, 0.6178], ["C", "2i", 0.2449, 0.4135, 0.8232], ["C", "2i", 0.2368, 0.5778, 0.6718], ["C", "2i", 0.3449, 0.7239, 0.9579], ["C", "2i", 0.3588, 0.8131, 0.0705], ["C", "2i", 0.4147, 0.0366, 0.709], ["C", "2i", 0.411, 0.0888, 0.8374], ["H", "2i", 0.1675, 0.663, 0.3896], ["H", "2i", 0.1626, 0.3715, 0.8962], ["H", "2i", 0.1766, 0.0803, 0.9713], ["H", "2i", 0.2051, 0.0943, 0.1896], ["H", "2i", 0.1413, 0.6505, 0.6299], ["H", "2i", 0.203, 0.9033, 0.5185], ["H", "2i", 0.1808, 0.8107, 0.0967], ["H", "2i", 0.2823, 0.5107, 0.3537], ["H", "2i", 0.2357, 0.3221, 0.746], ["H", "2i", 0.2762, 0.6272, 0.248], ["H", "2i", 0.2357, 0.4917, 0.592], ["H", "2i", 0.4462, 0.4709, 0.8687], ["H", "2i", 0.4357, 0.6371, 0.7209], ["H", "2i", 0.4113, 0.9275, 0.3197], ["H", "2i", 0.4836, 0.2867, 0.0697], ["O", "2i", 0.1056, 0.3475, 0.1111], ["Cl", "2i", 0.2899, 0.2243, 0.4559]], "relaxed_in": "r²SCAN+rVV10", "starting_structure": "a measured one from the Crystallography Open Database"}, "ground_state": {"method": "r²SCAN+rVV10", "program": "our DFT code", "energy_above_hull_meV_per_atom": 155, "magnetic_order": "none"}, "notes_on_the_results": {"notes": ["The remaining notes are on the crystal's structure and ground state.", "Its volume ends 6% smaller than in the measured structure from which it began. The calculation leaves out thermal and zero-point expansion."]}, "run_times": {"this_property": ["Our DFT code, r²SCAN+rVV10 single point with Bader charges (60 atoms, 84 k-points): 43 s on 16 vCPUs (Intel Xeon)."]}}